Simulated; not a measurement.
{"series": "CH3N(CH2)CHC(CH2)O*, on the clean faces of conductors", "what_changes": "the face", "about": "These values are gathered from the members' own records, and the series may have further members that aren't given here. A pair of members is compared in the methods that have both. The methods disagree on it if two put it in opposite orders, each by more than any stated margin, and it's otherwise too close to tell if one is within that margin. Signs are counted likewise. A percentage is null where the mean size is within the margin. Agreement between methods doesn't show that they're right.", "quantities": [{"quantity": "the energy of 5 CH4(g) + H2O(g) + NH3(g) → CH3N(CH2)CHC(CH2)O* + 8.5 H2(g), in eV", "methods_and_checks": ["Plane-wave PAW DFT. rev-vdW-DF2 made the structures and vibrations, from starts that learned potentials proposed, and r²SCAN+rVV10, optB88-vdW and RPBE are single points on those structures. optB88-vdW is close kin to rev-vdW-DF2, so their agreement shows little, and RPBE has no dispersion, so it binds large fragments too weakly. A star marks what is adsorbed. Each fragment is alone in its cell on a clean face, where a film that grows is crowded and rough. Energies are electronic, with no zero-point energy unless they say so. Against 9 binding energies of H, O and small molecules on Ru, Rh and Ir, derived from measurements, the mean absolute error was 0.33 eV (29% of the mean size) in rev-vdW-DF2, 0.49 (43%) in r²SCAN+rVV10, 0.33 (29%) in optB88-vdW and 0.29 (25%) in RPBE. In rev-vdW-DF2, all of them were too strong. RPBE's error is mostly that of NH₃ and two alkanes, which it binds too weakly or not at all. In rev-vdW-DF2, 7 differences between them of over 0.2 eV (0.61 on average) were 25% off, and 100% had the right sign. So rev-vdW-DF2 missed our pass mark (0.2 eV and 25%, with differences under 50% off and 85% right in sign). Trends between faces are barely tested. No measured case had a halogen, a precursor or a large ligand, or was on Mo or a compound."], "members": [{"member": "Cu(111)", "rev-vdW-DF2": 6.23, "r²SCAN+rVV10": 6.63, "optB88-vdW": 6.08, "RPBE": 8.79}, {"member": "NiSi(010)", "rev-vdW-DF2": 3.44, "r²SCAN+rVV10": 3.75, "optB88-vdW": 3.34, "RPBE": 5.94}, {"member": "δ-Ni₂Si(100)", "rev-vdW-DF2": 4.86, "r²SCAN+rVV10": 5.41, "optB88-vdW": 4.77, "RPBE": 7.37}], "agreement": {"margin": 0.05, "all methods but RPBE": {"on_each_member's_sign": {"agree": 3, "disagree": 0}, "on_each_pair's_order": {"agree": 3, "disagree": 0}}, "all methods": {"on_each_member's_sign": {"agree": 3, "disagree": 0}, "on_each_pair's_order": {"agree": 3, "disagree": 0}}, "r²SCAN+rVV10 against rev-vdW-DF2": {"on_each_member's_sign": {"agree": 3, "disagree": 0}, "on_each_pair's_order": {"agree": 3, "disagree": 0}, "mean_difference": 0.42, "mean_absolute_difference_as_percent_of_the_mean_size": 8.7, "mean_absolute_difference_in_changes_between_members_as_percent_of_their_mean_size": 8.6}, "optB88-vdW against rev-vdW-DF2": {"on_each_member's_sign": {"agree": 3, "disagree": 0}, "on_each_pair's_order": {"agree": 3, "disagree": 0}, "mean_difference": -0.113, "mean_absolute_difference_as_percent_of_the_mean_size": 2.3, "mean_absolute_difference_in_changes_between_members_as_percent_of_their_mean_size": 2.2}, "RPBE against rev-vdW-DF2": {"on_each_member's_sign": {"agree": 3, "disagree": 0}, "on_each_pair's_order": {"agree": 3, "disagree": 0}, "mean_difference": 2.52, "mean_absolute_difference_as_percent_of_the_mean_size": 52.1, "mean_absolute_difference_in_changes_between_members_as_percent_of_their_mean_size": 2.2}}}]}